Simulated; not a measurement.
{"formula": "SrNi2P2", "space_group": "P4/nmm", "property": "orbital make-up of the electronic states", "method": {"name": "r²SCAN, with Löwdin's projections of the states", "program": "our DFT code", "known_error": "In our tests on 61 crystals, our DFT code and VASP agreed within 0.05 eV on a centre and 1 point on a share nine times in ten, but another choice of orbitals often changes a share by 10 to 60% of itself, and typically moves a centre by 0.1 eV, or by 0.3 for an early metal's d and 0.7 for a metal's p."}, "notes": ["Our DFT code projects the states on free atoms' orbitals, made orthogonal by Löwdin's method, and our own script averages over energy, so counts and shares are approximate.", "A shell's centre is the mean energy of the middle 80% of its filled states, over all its element's atoms, and its marks are the means around their 10% and 90% points. Its count includes its share of the bonds, so a formally empty shell has one too.", "Energies are from the Fermi level, and states are counted down to −12 eV, or −17 for P 3p. A shell may have gaps between its marks, so its centre is a mean and needn't be a level. Weight in a distant band can pull a mark far out, and the centre too.", "Densities of states are of both spins, and are converged to about 5%, except beside narrow peaks and in dips. Those at the Fermi level are averaged over about 0.1 eV, so beside a steep edge they take in its tail.", "The rest of the states lies in shells that aren't named, such as most elements' outer s, or in no orbital, as between the atoms. Most metals' empty p shells aren't projected on, so their neighbours' counts and shares take in part of that weight.", "The empty d shell of Sr is projected on for the shares, and not for the counts.", "The d shell of Sr is wide enough to take in part of the neighbours' states, so its weight at the Fermi level can be too high."], "caution": "The crystal's structure or ground state is in some doubt; see the notes after the results.", "values": {"filled_shells": {"Ni 3d": {"electrons_per_atom": 8.9, "centre_eV": -2.22, "lower_mark_eV": -4.2, "upper_mark_eV": -0.8}, "P 3p": {"electrons_per_atom": 4.0, "centre_eV": -4.03, "lower_mark_eV": -6.3, "upper_mark_eV": -0.9}}, "states_at_the_fermi_level_per_eV_per_atom": 0.65, "mean_states_per_eV_per_atom_in_ranges_from_the_fermi_level": {"−1.5 to 0 eV": 0.75, "−0.3 to 0 eV": 0.63, "0 to 0.3 eV": 0.51, "0 to 1.5 eV": 0.35}, "shares_at_the_fermi_level_percent": {"Ni 3d": 51, "P 3p": 27, "Sr 4d": 11, "the rest": 11}, "states_at_the_fermi_level_per_eV_per_atom_of_its_element": {"Sr 4d": 0.36, "Ni 3d": 0.83, "P 3p": 0.45}}, "structure": {"origin_choice": 2, "cell": {"a": 4.053, "c": 9.412}, "sites": [["Sr", "2c", 0.25, 0.25, 0.2521], ["Ni", "2a", 0.75, 0.25, 0], ["Ni", "2c", 0.25, 0.25, 0.6098], ["P", "2b", 0.75, 0.25, 0.5], ["P", "2c", 0.25, 0.25, 0.8754]], "relaxed_in": "r²SCAN", "starting_structure": "a calculated one from the Alexandria database"}, "ground_state": {"method": "r²SCAN", "program": "our DFT code", "energy_above_hull_meV_per_atom": 63, "magnetic_order": "none"}, "notes_on_the_results": {"notes": ["Within 1.5 eV of the Fermi level the density of states, per eV and atom and averaged over about 0.1 eV, is highest (1.41) at the lower end of that range. Within 1.5 eV of the Fermi level it is lowest (0.18) at the upper end of that range.", "The remaining notes are on the crystal's structure and ground state.", "The crystal lies 63 meV per atom above another structure of this formula, one built by analogy with a form of SrFe₂P₂, in space group I4/mmm.", "Another structure of this formula, one from the Materials Project in space group Immm, lies 55 meV per atom below the crystal."]}, "run_times": {"this_property": ["Our DFT code, r²SCAN single point with density of states, 2 runs (10 atoms, 324 k-points, 1,792-point k-mesh for the density of states): 8 to 20 s each on 16 vCPUs.", "Of these, the runs added for the analysis of the shells (methods run: r²SCAN) used 5.3 vCPU-minutes.", "Of these, the runs added for the analysis of the Fermi level (methods run: r²SCAN) used 2.1 vCPU-minutes.", "A calculation may also rest on runs that weren't added for it."]}}